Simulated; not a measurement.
{"formula": "TmOs2", "space_group": "P6_3/mmc", "property": "Mössbauer parameters", "of": {"nucleus": "189Os"}, "method": {"name": "r²SCAN", "program": "our DFT code", "known_error": "These runs use's own PAW data, which differ from the ground state's."}, "notes": ["The parameters are for atoms at rest. Velocities are for the γ ray of 36.2 keV. The coupling is eQVzz, for the ground level's tabulated quadrupole moment Q of +860 mb (Stone, IAEA, INDC(NDS)-0833, 2021). A site's number counts its element's sites in the structure's order.", "The isomer shift is against a source of ¹⁸⁹Ir, from the density at the nucleus by a straight line that is fitted to the measured shifts of 5 sites. So few sites, none of them in an alloy, make the known error itself unsure, and three of them are complex ions, which we calculated in salts of our own choice. We haven't compared this nucleus's calculated couplings with measured ones. Any hyperfine field from the 4f moments of Tm is left out.", "Spin–orbit coupling is left out, which can move the gradients at and beside Os. In our tests it moved some heavy elements' by next to nothing, and Bi's in Bi₂Se₃ by over half.", "The remaining notes are on the crystal's structure and ground state.", "Tm is calculated as trivalent, with its 4f electrons held in the core, so their moment and levels are left out. Its PAW file is pslibrary's, regenerated with an added f projector that was set by agreement with VASP.", "The ground state's values with spin–orbit coupling are our DFT code's without it, plus the changes that VASP finds in r²SCAN, since our DFT code can't add it with our PAW files that hold 4f electrons in the core."], "structure": {"cell": {"a": 5.255, "c": 8.746}, "sites": [["Tm", "4f", "1/3", "2/3", 0.0659], ["Os", "2a", 0, 0, 0], ["Os", "6h", 0.8276, 0.6552, 0.25]], "relaxed_in": "r²SCAN", "starting_structure": "a calculated one from the Materials Project"}, "values": {"sites": {"Os1": {"isomer_shift_mm_per_s": -1.05, "quadrupole_coupling_mm_per_s": -14.95, "Vzz_1e21_V_per_m2": -21.0, "asymmetry": 0, "Vzz_axis": "along c"}, "Os2": {"isomer_shift_mm_per_s": -1.59, "quadrupole_coupling_mm_per_s": -10.02, "Vzz_1e21_V_per_m2": -14.1, "asymmetry": 0.31, "Vzz_axis": "at right angles to c"}}, "mean_isomer_shift_mm_per_s": -1.45}, "ground_state": {"method": "r²SCAN", "program": "our DFT code", "energy_above_hull_meV_per_atom": 0, "magnetic_order_without_4f_moments": "none"}, "notes_on_the_results": {"notes": ["At Os2, a coarser mesh of k-points changes the quadrupole coupling by 0.64 mm/s.", "By Löwdin's projections in our DFT code, Os1's d orbitals hold 6.97 electrons, and dxy + dx²−y² − (dxz + dyz)/2 − dz² is +0.19, with z along the axis of Vzz; Os2's d orbitals hold 6.93 electrons, and dxy + dx²−y² − (dxz + dyz)/2 − dz² is +0.22, with z along the axis of Vzz. These counts move charge from anions to cations, so they compare only between sites with like neighbours, and to about 0.03 electron. A positive imbalance makes Vzz more positive, but uneven p orbitals, which aren't counted, often outweigh it."]}, "run_times": {"this_property": ["Our DFT code, r²SCAN single point with electric field gradients (12 atoms, 1,152 k-points): 1.9 min on 4 vCPUs (Intel Xeon).", "Our DFT code, r²SCAN single point with electric field gradients on a coarser k-mesh as a check (12 atoms, 600 k-points): 36 s on 4 vCPUs (Intel Xeon).", "Our DFT code, r²SCAN single point (12 atoms, 600 k-points): 30 s on 4 vCPUs (AMD EPYC).", "Together these used 12 vCPU-minutes."]}}